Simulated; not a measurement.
{"formula": "K2Cu3Ge5O14", "space_group": "P-1", "property": "dielectric response", "method": {"name": "r²SCAN finite displacements for the vibrations and the Born charges, by forces and Berry phases, and HSE06 perturbation theory for the electronic permittivity, at 0 K, in its magnetic order", "program": "dft", "known_error": "In our tests of this method on magnetic insulators in which HSE06 gave a value, most of them with a U, the electronic permittivity was typically 5% from the measured one (12 crystals, whose mean errors reached 10%), and the static one typically 7% (15, many measured at room temperature, whose mean errors reached 21%)."}, "notes": ["Perturbation theory here doesn't take r²SCAN with spin, so the electronic permittivity is HSE06's, on the same structure.", "The indices and the reflectance, at normal incidence, hold well below the gap and above the vibrations, and the polarisability is by Clausius and Mossotti's relation. A single permittivity is a mean over directions, and the single index and the reflectance follow from the mean electronic permittivity. The principal indices are listed lowest first, and the birefringence is their spread.", "Tensors have x along a and y in the plane of a and b, and a Born tensor is that of the atom at its site's listed position, with a row for each direction of the field. An element's sites are numbered in the structure's order.", "The listed frequencies are harmonic, at Γ and transverse, with each degenerate set given once. Stability away from Γ wasn't calculated.", "The remaining notes are on the crystal's structure and ground state.", "r²SCAN can choose the wrong magnetic order, or give one to a crystal that really has none."], "caution": "The crystal's structure or ground state is in some doubt; see the notes after the results.", "structure": {"cell": {"a": 6.236, "b": 7.182, "c": 7.867, "alpha": 81.12, "beta": 71.03, "gamma": 79.64}, "sites": [["K", "2i", 0.2718, 0.5161, 0.8418], ["Cu", "1a", 0, 0, 0], ["Cu", "2i", 0.3417, 0.0282, 0.6735], ["Ge", "1d", 0.5, 0, 0], ["Ge", "2i", 0.174, 0.7289, 0.3027], ["Ge", "2i", 0.2105, 0.2622, 0.3141], ["O", "2i", 0.055, 0.1855, 0.7819], ["O", "2i", 0.0797, 0.7189, 0.5433], ["O", "2i", 0.2291, 0.1739, 0.1154], ["O", "2i", 0.2698, 0.4972, 0.2338], ["O", "2i", 0.3167, 0.8946, 0.9076], ["O", "2i", 0.3974, 0.1576, 0.4352], ["O", "2i", 0.4282, 0.8272, 0.2182]], "relaxed_in": "r²SCAN", "starting_structure": "a calculated one from the Materials Project"}, "values": {"static_permittivity": 8.11, "electronic_permittivity": 3.08, "ionic_permittivity": 5.03, "refractive_index": 1.76, "principal_refractive_indices": [1.684, 1.773, 1.809], "birefringence": 0.125, "reflectance_below_the_gap": 0.075, "electronic_polarisability_Å3_per_formula_unit": 31.9, "static_permittivity_tensor": [[6.8, 0.02, 0.01], [0.02, 8.73, -0.12], [0.01, -0.12, 8.79]], "electronic_permittivity_tensor": [[3.1, -0.14, -0.07], [-0.14, 2.92, -0.02], [-0.07, -0.02, 3.23]], "born_charges_e": [{"site": "K", "mean": 1.26, "tensor": [[1.22, -0.08, 0.05], [0.01, 1.43, -0.02], [0.04, -0.09, 1.12]]}, {"site": "Cu1", "mean": 1.85, "tensor": [[2.27, -0.2, -0.21], [0.04, 1.15, -0.28], [-0.29, -0.3, 2.13]]}, {"site": "Cu2", "mean": 1.75, "tensor": [[1.73, -0.55, -0.06], [-0.38, 1.28, 0.12], [-0.06, -0.03, 2.24]]}, {"site": "Ge1", "mean": 3.96, "tensor": [[4.11, 1.04, -0.38], [-0.81, 3.28, -0.26], [-0.08, 0.76, 4.48]]}, {"site": "Ge2", "mean": 3.41, "tensor": [[3.2, -0.08, -0.38], [-0.27, 3.65, -0.04], [-0.19, -0.43, 3.39]]}, {"site": "Ge3", "mean": 3.38, "tensor": [[2.92, -0.44, -0.02], [-0.23, 3.76, -0.19], [-0.26, 0.2, 3.46]]}, {"site": "O1", "mean": -1.68, "tensor": [[-1.98, 0.55, -0.04], [0.57, -1.43, 0.29], [-0.09, 0.29, -1.62]]}, {"site": "O2", "mean": -1.88, "tensor": [[-1.67, 0.14, 0.56], [0.16, -1.26, -0.1], [0.58, -0.13, -2.7]]}, {"site": "O3", "mean": -1.88, "tensor": [[-1.66, 0.05, -0.04], [0.25, -1.88, -0.6], [0.05, -0.74, -2.09]]}, {"site": "O4", "mean": -1.99, "tensor": [[-1.23, 0.07, 0.1], [-0.15, -3.48, 0.08], [0.12, 0.22, -1.27]]}, {"site": "O5", "mean": -1.75, "tensor": [[-2.1, -0.15, 0.04], [0.09, -1.15, -0.02], [-0.04, -0.11, -2.0]]}, {"site": "O6", "mean": -1.64, "tensor": [[-1.6, 0.58, -0.33], [0.68, -1.46, 0.24], [-0.2, 0.19, -1.87]]}, {"site": "O7", "mean": -1.88, "tensor": [[-2.02, -0.53, 0.43], [-0.34, -1.68, 0.52], [0.24, 0.4, -1.96]]}], "infrared_active_frequencies_cm-1": [68, 76, 95, 100, 122, 147, 153, 170, 180, 187, 189, 223, 244, 256, 259, 275, 294, 300, 327, 355, 384, 420, 444, 463, 473, 487, 530, 536, 567, 611, 739, 758, 766, 776, 822, 893], "permittivity_that_each_adds": [0.8, 0.02, 0.8, 0.03, 0.22, 0.08, 0.01, 0.01, 0.06, 0.04, 0.09, 0.08, 0.05, 0.23, 0.31, 0.33, 0.08, 0.05, 0.09, 0.04, 0.08, 0.18, 0.1, 0.33, 0.01, 0.13, 0.15, 0.05, 0.03, 0.09, 0.11, 0.16, 0.04, 0.1, 0.03, 0.04], "other_optical_frequencies_cm-1": [72, 83, 94, 102, 120, 124, 131, 154, 167, 183, 211, 231, 247, 267, 299, 308, 351, 375, 378, 407, 425, 435, 486, 515, 534, 558, 588, 726, 770, 775, 811, 824, 885], "highest_polar_longitudinal_frequency_cm-1": 927}, "ground_state": {"method": "r²SCAN", "program": "dft", "energy_above_hull_meV_per_atom": 27, "magnetic_order": "antiferromagnetic"}, "notes_on_the_results": {"notes": ["Of the 5.03 that the ions add to the mean permittivity, 0.80 comes from the vibration at 68 cm⁻¹ (kinetic energy 71% K, 13% O and 11% Cu) and 0.80 from that at 95 cm⁻¹ (77% K and 12% Ge). The polar vibrations' mean frequency, weighted by what each adds and taken over inverse squares, is 126 cm⁻¹.", "The lowest optical vibration's kinetic energy is 71% K, 13% O and 11% Cu, and the highest one's 94% O.", "The structure's symmetry forbids piezoelectricity.", "For comparison, the crystal was relaxed again and calculated wholly in PBEsol, with a U of 7 eV on Cu. Its volume there is the same. Its gap on the k-mesh is then 1.96 eV. That gives a mean electronic permittivity of 3.64 and a static one of 9.31, with the lowest vibration at 62 cm⁻¹. That relaxation, and any run in PBEsol with phonons or Berry phases, count in this record's times, but not in its values.", "The remaining notes are on the crystal's structure and ground state.", "Without a U, the gap in r²SCAN of a compound with moments on an open d shell can be several times too narrow."]}, "run_times": {"this_property": ["r²SCAN finite-difference Γ-point phonons with their ground state (48 atoms, 30 k-points, spin-polarised): 70 min on 16 vCPUs (Intel Xeon).", "r²SCAN single point with Berry-phase polarisation, 73 runs (48 atoms, 40 k-points, spin-polarised): 41 s to 4.8 min each on 16 vCPUs, summing to 2.2 h.", "HSE06 single point (48 atoms, 9 k-points, spin-polarised): 2.0 min on 16 vCPUs (Intel Xeon).", "HSE06 DFPT permittivity and Born charges with their ground state (48 atoms, 9 k-points, further k-points of its own for the field's response, spin-polarised): 30 min on 32 vCPUs (Intel Xeon).", "PBEsol+U single point, 3 runs (48 atoms, spin-polarised): from 7 s (18 k-points) to 19 s (60 k-points) on 16 vCPUs (AMD EPYC), summing to 34 s.", "PBEsol+U search for the lowest filling of the orbitals (48 atoms, 6 k-points, spin-polarised, light settings): 1.8 min on 4 vCPUs (Intel Xeon).", "PBEsol+U relaxation (48 atoms, 18 k-points, spin-polarised, 6 steps): 42 s on 16 vCPUs (Intel Xeon).", "PBEsol+U single point with band energies, 2 runs (48 atoms, 60 k-points, spin-polarised): 22 s (bands at 14 k-points) and 55 s (bands at 82 k-points) on 16 vCPUs (AMD EPYC).", "PBEsol+U DFPT Γ-point phonons, permittivity and Born charges with their ground state (48 atoms, 30 k-points, further k-points of its own for the field's response, spin-polarised): 31 min on 16 vCPUs (Intel Xeon).", "Together these used 80 vCPU-hours."]}}